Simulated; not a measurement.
{"formula": "Cs6CdS4", "space_group": "P6_3mc", "property": "orbital make-up of the electronic states", "method": {"name": "r²SCAN+rVV10, with Löwdin's projections of the states", "program": "our DFT code", "known_error": "In our tests on 61 crystals, our DFT code and VASP agreed within 0.05 eV on a centre and 1 point on a share nine times in ten, but another choice of orbitals often changes a share by 10 to 60% of itself, and typically moves a centre by 0.1 eV, or by 0.3 for an early metal's d and 0.7 for a metal's p."}, "notes": ["Our DFT code projects the states on free atoms' orbitals, made orthogonal by Löwdin's method, and our own script averages over energy, so counts and shares are approximate.", "A shell's centre is the mean energy of the middle 80% of its filled states, over all its element's atoms, and its marks are the means around their 10% and 90% points. Its count includes its share of the bonds, so a formally empty shell has one too.", "In our tests against measurement (in arXiv:1505.05245 and arXiv:2007.11150), r²SCAN put the d states of Zn and Cd 1.6 to 3.2 eV too high.", "Energies are from the valence-band top, and states are counted down to −17 eV. A shell may have gaps between its marks, so its centre is a mean and needn't be a level. Weight in a distant band can pull a mark far out, and the centre too.", "The shares of the highest filled and the lowest empty state are means over any states that are degenerate with them. Those within 0.3 eV can differ, since a flatter band nearby can outweigh that state.", "The empty d shell of Cs isn't projected on, so the other atoms' shares take in part of that weight.", "These states are calculated without spin–orbit coupling, which would split Cs 5p.", "The remaining notes are on the crystal's structure and ground state.", "The gap in r²SCAN+rVV10 is typically 20 to 30% too narrow, by our tests."], "caution": "Some of these results are doubtful; see the notes after them.", "structure": {"cell": {"a": 10.709, "c": 8.299}, "sites": [["Cs", "6c", 0.1465, 0.8535, 0], ["Cs", "6c", 0.4698, 0.5302, 0.3168], ["Cd", "2b", "1/3", "2/3", 0.7033], ["S", "2b", "1/3", "2/3", 0.0169], ["S", "6c", 0.1993, 0.8007, 0.6085]], "relaxed_in": "r²SCAN+rVV10", "starting_structure": "a calculated one from the Alexandria database"}, "values": {"filled_shells": {"Cs 5p": {"electrons_per_atom": 6.0, "centre_eV": -8.27, "lower_mark_eV": -8.8, "upper_mark_eV": -7.8}, "Cd 4d": {"electrons_per_atom": 10.0, "centre_eV": -7.05, "lower_mark_eV": -7.4, "upper_mark_eV": -7.0}, "S 3p": {"electrons_per_atom": 5.4, "centre_eV": -0.61, "lower_mark_eV": -2.0, "upper_mark_eV": -0.2}}, "shares_within_0.3_eV_of_the_valence_band_top_percent": {"S 3p": 92, "Cd 4d": 1, "the rest": 7}, "shares_within_0.3_eV_of_the_conduction_band_bottom_percent": {"S 3p": 5, "the rest": 95}, "shares_of_the_highest_filled_state_percent": {"S 3p": 95, "the rest": 5}, "shares_of_the_lowest_empty_state_percent": {"S 3p": 1, "the rest": 99}}, "ground_state": {"method": "r²SCAN+rVV10", "program": "our DFT code", "energy_above_hull_meV_per_atom": 0, "magnetic_order": "none"}, "notes_on_the_results": {"notes": ["The highest energy at which Cs 5p holds most of the states is −7.67 eV, and the next band begins 0.55 eV above that.", "The rest of the states lies in shells that aren't named, such as most elements' outer s, or in no orbital, as between the atoms. At the conduction-band bottom it is so large that the named shells are a poor description. Most metals' empty p shells aren't projected on, so their neighbours' counts and shares take in part of that weight."]}, "run_times": {"this_property": ["Our DFT code, r²SCAN+rVV10 single point with density of states (22 atoms, 3×3×3 k-mesh, 252-point k-mesh for the density of states): 1.9 min on 16 vCPUs (Intel Xeon)."]}}